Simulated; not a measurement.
{"formula": "LiGaRh4O8", "space_group": "F-43m", "property": "effective masses", "method": {"name": "r²SCAN without spin–orbit coupling or phonons, as the bare bands' conductivity masses, averaged over each edge's carriers at 300 K", "program": "The DFT code and BoltzTraP2 26.3.1"}, "notes": ["The distance to the next band is the least at one k-point, among the states within 0.1 eV of the edge.", "The remaining notes are on the crystal's structure and ground state.", "In our tests on compounds of Rh, Ir, Pd, Pt or Au with oxygen or a halogen, the gap in r²SCAN was typically 30 to 50% narrower than HSE06's, which may itself be too wide."], "caution": "Some of these results are doubtful; see the notes after them.", "values": {"electron_mass_mₑ": 0.58, "electron_density_of_states_mass_mₑ": 1.2, "effective_density_of_conduction_states_at_300_K_per_cm3": 3.2e+19, "conduction_bottom_at": "X", "distance_to_the_next_conduction_band_eV": 0.47, "hole_mass_mₑ": 4.4, "hole_density_of_states_mass_mₑ": 12, "effective_density_of_valence_states_at_300_K_per_cm3": 1e+21, "valence_top_at": "X", "distance_to_the_next_valence_band_eV": 0.0}, "structure": {"cell": {"a": 8.472}, "sites": [["Li", "4a", 0, 0, 0], ["Ga", "4c", 0.25, 0.25, 0.25], ["Rh", "16e", 0.6269, 0.6269, 0.6269], ["O", "16e", 0.3792, 0.3792, 0.3792], ["O", "16e", 0.8637, 0.8637, 0.8637]], "relaxed_in": "r²SCAN", "starting_structure": "a calculated one from the Materials Cloud three-dimensional crystals database, as copied in the data set Massive Atomic Diversity"}, "ground_state": {"method": "r²SCAN", "program": "dft", "energy_above_hull_meV_per_atom": 11, "magnetic_order": "none"}, "notes_on_the_results": {"notes": ["Two bands meet at the valence top.", "The gap of these bands, 1.22 eV, is well under HSE06's with spin–orbit coupling, 2.66, but HSE06 can overstate the gaps of such compounds, so either may be the nearer."], "on_the_method": {"known_error": "We have no test on bands as narrow as its holes', whose masses depend strongly on the functional, and whose real carriers often hop as small polarons."}}, "run_times": {"this_property": ["r²SCAN single point with band energies, 4 runs (14 atoms, 4×4×4 k-mesh): from 6 s (bands at 3 k-points) to 20 s (bands at 78 k-points) on 4 vCPUs (AMD EPYC), summing to 50 s.", "r²SCAN single point with band energies, 2 runs (14 atoms, 4×4×4 k-mesh, bands at 320 k-points): 16 to 21 s each on 16 vCPUs (AMD EPYC).", "BoltzTraP2, band interpolation and Boltzmann transport (14 atoms, 8 bands, 136 irreducible k-points): 10 s on 4 vCPUs (Intel Xeon).", "Together these used 14 vCPU-minutes."]}}